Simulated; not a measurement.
{"formula": "Pb2BrCl3", "space_group": "P3m1", "property": "band gap", "method": {"name": "HSE06, without phonons or spin–orbit coupling, but for the values that name the coupling", "program": "dft", "known_error": "In our tests on ten halides of Tl or Pb, HSE06 without spin–orbit coupling missed the measured gap by 0.3 eV on average, either way."}, "notes": ["The change that spin–orbit coupling makes to the gap is from HSE06 made self-consistent with it.", "In our tests on five halides of Tl or Pb, HSE06's gap with the coupling was 0.4 to 1.0 eV narrower than the measured one."], "caution": "The crystal's structure or ground state is in some doubt; see the notes after the results.", "values": {"band_gap_eV": 3.62, "gap_type": "indirect", "valence_top_at": "K", "conduction_bottom_at": "Γ", "least_direct_gap_eV": 3.7, "least_direct_gap_at": "Γ", "band_gap_with_spin_orbit_eV": 3.05, "least_direct_gap_with_spin_orbit_eV": 3.16}, "structure": {"cell": {"a": 4.373, "c": 22.906}, "sites": [["Pb", "1a", 0, 0, 0], ["Pb", "1a", 0, 0, 0.2429], ["Pb", "1b", "1/3", "2/3", 0.4805], ["Pb", "1b", "1/3", "2/3", 0.7235], ["Br", "1a", 0, 0, 0.7975], ["Br", "1c", "2/3", "1/3", 0.9263], ["Cl", "1a", 0, 0, 0.5442], ["Cl", "1b", "1/3", "2/3", 0.0634], ["Cl", "1b", "1/3", "2/3", 0.3063], ["Cl", "1c", "2/3", "1/3", 0.1796], ["Cl", "1c", "2/3", "1/3", 0.4179], ["Cl", "1c", "2/3", "1/3", 0.6604]], "relaxed_in": "r²SCAN+rVV10", "starting_structure": "a calculated one from the Open Quantum Materials Database"}, "ground_state": {"method": "r²SCAN+rVV10", "program": "dft", "energy_above_hull_meV_per_atom": 91, "band_gap_eV": 3.04, "band_gap_with_spin_orbit_eV": 2.49, "magnetic_order": "none"}, "notes_on_the_results": {"notes": ["The remaining notes are on the crystal's structure and ground state.", "The crystal's relaxation moved far from the starting structure.", "Another structure of this formula, one from Alexandria in space group C2/m, lies 10 meV per atom below the crystal."]}, "run_times": {"this_property": ["HSE06 single point with band energies, 2 runs (12 atoms): 18 s (16 k-points, bands at 1 k-point) and 32 s (25 k-points, bands at 6 k-points) on 16 vCPUs.", "HSE06+SOC single point with band energies (12 atoms, 16 k-points, bands at 1 k-point): 3.1 min on 16 vCPUs (Intel Xeon).", "Together these used 63 vCPU-minutes."]}}